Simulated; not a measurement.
{"material": "amorphous SiO₂/largely crystalline HfO₂ with an oxide layer of Ta, at 10.9×10¹⁴ cations/cm²", "family": "thinner and thicker dipole layers between amorphous silica and largely crystalline hafnia", "design": {"dopant": "Ta", "codopant": null, "share": 50, "cations": 12}, "added_cations_1e14_per_cm2": {"Ta": 10.88}, "method": "Learned potentials made this structure. NEP89 quenched the two films, and PET-MAD relaxed them, and then, with every mass set to 25 u, melted the middle of the stack at 5000 K, held it at 3200 K for 4.5 ps, cooled it to 1400 K in 9 ps and then to 100 K, and relaxed it. r²SCAN at 500 eV (PAW, Γ point, dipole correction) then relaxed it for up to 12 steps, towards 0.12 eV/Å. Atoms tagged 0 stayed where the potentials put them, and those tagged 2 moved as one body. The undoped stacks' and crystalline oxides' values were calculated beforehand in the DFT code, with the same PAW files. A threshold shift is the vacuum step of a blank, which is the same stack with a layer of HfO₂, less this stack's. The blank's layer has as many cations as this one. What HSE06 adds to the blank is taken from a blank with eight. No cell was tested for whether bonds still join the silica to the hafnia.", "check_against_measurements": "At this dose the method failed its check. With La, Al and Y, mean shifts from the blank were 0.37 V off, where predicting no shift gives 0.29, though the three came out in the measured order. From the stack with no layer, which wasn't the check's zero, they were 0.20 V off. The measured values were interpolated or scaled from other doses, and the other elements and quantities are unchecked at this one. Measured with Ta alone, in other stacks: about +0.1 V from a cap of unknown dose (Sato et al., VLSI Symposium 2008).", "limits": "There is no silicon channel, gate metal or fixed charge, and the layer was put at the interface by hand. The potentials have no explicit long-range electrostatics. PET-MAD's energies favour large dipoles more than r²SCAN's do, so it probably exaggerates differences between layers. The slab's free faces can set its gap. The melt's height is fixed by an assumed volume for each oxide, which the added thickness mostly repeats.", "note": "This is one small glass. Its step scatters from glass to glass by 0.6 to 1.2 V, depending on the layer, so only the mean of many is a prediction. A state's shares are as the DFT code divides it among the atoms, and another division would give other shares.", "zero_of_the_shifts": "The blank only adds HfO₂ to HfO₂, which should shift nothing, yet its vacuum step lies 0.41 ± 0.05 V from that of the stack with no layer, for an unknown cause. So the zero of these shifts is unsure by about that much, and those from the blank were mostly more negative than the measured ones. This layer's mean shift is negative from the blank and positive from the stack with no layer, so the calculation doesn't show which way it moves a threshold.", "threshold_shift_of_all_cells_V": {"mean": -0.365, "standard_error": 0.061, "cells": 128, "mean_from_the_stack_with_no_layer": 0.045}, "r2SCAN": {"vacuum_step_hafnia_less_silica_eV": -0.354, "slab_gap_eV": 3.503, "highest_filled_state_shares": {"O": 0.95, "Si": 0.0, "Hf": 0.05, "Ta": 0.0}, "lowest_empty_state_shares": {"O": 0.35, "Si": 0.01, "Hf": 0.03, "Ta": 0.6}, "threshold_shift_V": -1.302, "largest_force_left_eV_per_angstrom": 3.997, "dopants": {"Ta": {"effective_coordination_number": 5.07, "oxygen_bond_angstrom": 1.937, "share_of_its_oxygens_on_Si": 0.16, "share_of_its_oxygens_on_Hf": 0.56}}, "Si_O_Si_bridges": 44, "oxygens_on_one_Si": 8, "O_O_bonds": 0}, "structure_from_the_learned_potentials": {"cell_angstrom": [10.5, 10.5, 31.0], "elements": "O Si O O Si O O O O O O O Si Si O O Si Si O O Si O O O O O O Si Si O Si Si O Si Si Si O Si O O O Si Si O O O O O Si Si O O Si Si O O O O O O Si O O O O Si O O O O Si O O O O Hf O O Hf O O O O O O O Hf O O O O O O Hf O O O O Hf O O O Hf Hf O O Hf Hf O O O O O O O O Hf O Hf O Hf Hf O Hf O Hf O Hf O Hf Hf O Hf O O Hf O Hf Hf O O Hf O Hf Ta Ta O O O O O O O Ta O Ta O O Ta Ta O Ta O O O O Ta O Ta Ta O O O O O O Ta O O O O O O O Ta O", "tags": "111010100010011100000100100111111011000101011111000100100001010010110010122222112211112221212122112212111122211111121222122221212111212122211211111111111111111111111111111111111111111111", "positions_angstrom": [[3.731, 4.573, 12.948], [9.502, 3.612, 11.204], [10.374, 1.314, 9.939], [10.174, 3.996, 5.073], [5.533, 1.956, 11.481], [6.128, 1.006, 5.551], [5.614, 1.736, 9.905], [4.032, 7.667, 8.174], [0.287, 7.834, 7.389], [8.171, 8.088, 7.738], [1.748, 0.651, 11.357], [9.475, 1.37, 5.464], [5.433, 10.312, 6.445], [2.84, 4.229, 9.283], [2.051, 7.758, 10.078], [9.633, 9.155, 9.702], [9.619, 8.668, 8.138], [2.504, 10.096, 6.706], [2.319, 4.42, 5.451], [2.261, 8.677, 5.904], [0.765, 8.012, 5.844], [7.431, 6.883, 9.959], [1.303, 0.606, 6.334], [10.314, 9.224, 5.233], [10.093, 6.807, 10.54], [5.412, 8.695, 6.127], [7.575, 3.194, 5.375], [4.799, 4.718, 11.719], [3.24, 0.148, 11.732], [4.036, 4.618, 10.307], [8.57, 6.5, 11.103], [9.235, 0.169, 10.204], [8.64, 2.462, 11.889], [4.936, 7.294, 6.87], [6.566, 6.522, 13.172], [1.171, 1.963, 10.632], [6.409, 2.52, 7.677], [6.594, 1.3, 8.738], [6.242, 6.45, 7.317], [2.2, 2.757, 9.656], [8.523, 5.543, 8.297], [1.197, 6.462, 10.595], [10.264, 0.127, 6.118], [7.967, 0.845, 9.441], [8.75, 4.959, 11.63], [0.604, 3.189, 11.739], [7.942, 7.111, 12.482], [3.291, 10.33, 13.332], [9.132, 2.937, 5.781], [0.816, 5.0, 5.705], [6.099, 10.469, 7.928], [3.753, 9.55, 10.592], [6.217, 2.586, 6.052], [9.75, 4.507, 8.17], [1.679, 5.322, 9.546], [9.269, 3.171, 7.385], [0.504, 5.069, 7.303], [4.152, 6.164, 5.993], [0.719, 6.55, 5.141], [3.991, 1.603, 11.752], [3.755, 4.588, 6.224], [5.599, 6.081, 11.929], [2.544, 9.824, 8.298], [3.454, 4.271, 7.788], [9.917, 3.893, 9.66], [7.463, 6.754, 8.31], [5.83, 3.493, 11.854], [8.95, 10.43, 11.797], [3.888, 0.28, 6.304], [4.923, 3.544, 5.725], [3.154, 8.663, 9.285], [9.679, 10.195, 7.581], [3.966, 1.064, 22.301], [2.707, 2.459, 23.907], [10.482, 2.451, 24.102], [4.112, 7.701, 24.397], [2.74, 0.702, 25.858], [7.991, 0.703, 25.859], [2.673, 5.852, 21.72], [4.466, 7.861, 16.34], [10.475, 5.948, 24.106], [7.985, 4.202, 25.873], [10.464, 4.469, 18.493], [6.656, 4.265, 21.779], [3.538, 2.289, 20.051], [3.846, 7.527, 22.24], [9.358, 4.198, 24.398], [2.735, 4.2, 25.868], [0.301, 0.696, 25.917], [6.822, 0.211, 17.765], [2.699, 5.945, 23.91], [6.484, 7.629, 21.701], [7.949, 5.946, 23.912], [7.616, 5.977, 21.875], [7.958, 2.462, 23.912], [10.482, 9.446, 24.098], [6.41, 2.155, 19.851], [1.168, 0.485, 18.799], [1.449, 2.45, 25.49], [7.988, 7.699, 25.863], [1.332, 7.521, 22.046], [5.547, 7.706, 25.927], [6.119, 3.894, 15.568], [10.373, 0.863, 20.452], [10.422, 6.435, 16.488], [9.206, 4.002, 22.235], [4.111, 4.202, 24.397], [6.7, 2.454, 25.494], [5.228, 9.45, 24.106], [0.267, 9.433, 20.865], [9.094, 0.702, 22.188], [3.972, 0.558, 18.382], [9.031, 7.724, 22.309], [3.775, 4.215, 22.269], [1.232, 4.173, 22.068], [0.297, 7.699, 25.922], [4.825, 7.946, 20.458], [5.551, 0.702, 25.92], [9.363, 7.697, 24.394], [5.544, 4.202, 25.926], [7.781, 9.514, 21.617], [4.117, 0.704, 24.394], [2.736, 7.699, 25.865], [6.695, 5.951, 25.498], [5.232, 2.454, 24.105], [7.615, 2.53, 21.768], [5.225, 5.954, 24.111], [2.057, 9.418, 21.948], [2.706, 9.449, 23.909], [3.418, 9.511, 17.073], [10.33, 7.433, 20.641], [8.479, 0.171, 19.705], [1.448, 9.446, 25.49], [8.971, 2.625, 20.11], [7.958, 9.449, 23.91], [2.53, 2.576, 21.839], [0.294, 4.198, 25.924], [9.368, 0.698, 24.392], [6.698, 9.451, 25.492], [3.625, 9.618, 20.752], [9.056, 5.732, 20.45], [1.444, 5.946, 25.494], [8.426, 8.229, 19.922], [4.934, 0.76, 20.564], [4.266, 6.522, 17.808], [7.723, 1.654, 18.553], [1.074, 2.643, 20.09], [4.702, 10.316, 15.569], [7.368, 10.149, 14.39], [7.557, 2.576, 14.53], [5.836, 7.815, 13.825], [6.551, 0.698, 21.933], [1.346, 0.859, 21.948], [1.917, 4.312, 13.258], [1.637, 8.979, 16.372], [0.183, 8.143, 17.177], [4.697, 2.602, 15.017], [1.45, 5.827, 12.079], [10.407, 4.238, 20.598], [8.164, 1.007, 13.176], [7.032, 8.304, 16.564], [0.943, 4.796, 16.986], [7.372, 2.983, 17.013], [9.649, 1.161, 14.473], [2.527, 5.915, 17.417], [3.977, 6.143, 19.898], [6.085, 9.036, 15.205], [3.644, 8.296, 18.625], [7.38, 8.891, 18.472], [9.039, 2.342, 15.818], [6.072, 7.408, 18.721], [9.385, 1.502, 17.462], [1.097, 5.757, 20.33], [6.398, 0.992, 12.4], [9.116, 9.07, 17.49], [10.162, 3.766, 15.799], [2.452, 1.768, 18.495], [2.116, 3.273, 17.409], [0.712, 7.824, 18.853], [5.249, 5.115, 16.925], [2.169, 2.463, 13.842], [6.642, 5.335, 14.275], [6.166, 9.584, 20.043], [1.671, 4.989, 14.872], [3.392, 1.286, 14.701], [2.541, 0.963, 16.303]]}, "structure_after_r2SCAN": {"cell_angstrom": [10.5, 10.5, 31.0], "elements": "O Si O O Si O O O O O O O Si Si O O Si Si O O Si O O O O O O Si Si O Si Si O Si Si Si O Si O O O Si Si O O O O O Si Si O O Si Si O O O O O O Si O O O O Si O O O O Si O O O O Hf O O Hf O O O O O O O Hf O O O O O O Hf O O O O Hf O O O Hf Hf O O Hf Hf O O O O O O O O Hf O Hf O Hf Hf O Hf O Hf O Hf O Hf Hf O Hf O O Hf O Hf Hf O O Hf O Hf Ta Ta O O O O O O O Ta O Ta O O Ta Ta O Ta O O O O Ta O Ta Ta O O O O O O Ta O O O O O O O Ta O", "tags": "111010100010011100000100100111111011000101011111000100100001010010110010122222112211112221212122112212111122211111121222122221212111212122211211111111111111111111111111111111111111111111", "positions_angstrom": [[3.664, 4.626, 12.581], [9.603, 3.654, 11.148], [10.514, 1.326, 9.813], [10.174, 3.996, 5.073], [5.654, 1.994, 11.497], [6.128, 1.006, 5.551], [5.621, 1.691, 9.925], [4.032, 7.667, 8.174], [0.287, 7.834, 7.389], [8.171, 8.088, 7.738], [1.872, 0.692, 11.303], [9.475, 1.37, 5.464], [5.433, 10.312, 6.445], [2.971, 4.254, 9.311], [2.109, 7.807, 10.128], [9.665, 9.177, 9.684], [9.619, 8.668, 8.138], [2.504, 10.096, 6.706], [2.319, 4.42, 5.451], [2.261, 8.677, 5.904], [0.765, 8.012, 5.844], [7.472, 6.903, 9.942], [1.303, 0.606, 6.334], [10.314, 9.224, 5.233], [10.169, 6.82, 10.389], [5.412, 8.695, 6.127], [7.575, 3.194, 5.375], [4.905, 4.767, 11.582], [3.339, 0.156, 11.701], [4.311, 4.647, 10.101], [8.678, 6.532, 11.017], [9.327, 0.236, 10.105], [8.654, 2.495, 11.636], [4.936, 7.294, 6.87], [6.694, 6.647, 12.994], [1.258, 1.997, 10.6], [6.409, 2.52, 7.677], [6.594, 1.3, 8.738], [6.242, 6.45, 7.317], [2.351, 2.786, 9.692], [8.523, 5.543, 8.297], [1.261, 6.498, 10.624], [10.264, 0.127, 6.118], [8.012, 0.875, 9.381], [8.846, 5.006, 11.569], [0.65, 3.177, 11.69], [8.102, 7.209, 12.37], [3.37, 10.285, 13.281], [9.132, 2.937, 5.781], [0.816, 5.0, 5.705], [6.099, 10.469, 7.928], [3.856, 9.591, 10.536], [6.217, 2.586, 6.052], [9.75, 4.507, 8.17], [1.846, 5.351, 9.647], [9.269, 3.171, 7.385], [0.504, 5.069, 7.303], [4.152, 6.164, 5.993], [0.719, 6.55, 5.141], [4.131, 1.606, 11.881], [3.755, 4.588, 6.224], [5.687, 6.134, 11.821], [2.544, 9.824, 8.298], [3.454, 4.271, 7.788], [10.053, 3.939, 9.622], [7.463, 6.754, 8.31], [5.924, 3.547, 11.805], [9.136, 10.507, 11.711], [3.888, 0.28, 6.304], [4.923, 3.544, 5.725], [3.19, 8.685, 9.284], [9.679, 10.195, 7.581], [4.503, 1.428, 21.854], [3.188, 2.764, 23.464], [10.963, 2.756, 23.658], [4.592, 8.005, 23.954], [3.221, 1.007, 25.415], [8.472, 1.007, 25.415], [3.131, 6.128, 21.297], [4.857, 8.069, 16.116], [10.956, 6.252, 23.663], [8.466, 4.506, 25.429], [10.866, 4.72, 18.05], [7.16, 4.564, 21.315], [4.057, 2.626, 19.603], [4.282, 7.849, 21.819], [9.839, 4.502, 23.954], [3.216, 4.504, 25.424], [0.782, 1.001, 25.473], [7.363, 0.493, 17.325], [3.18, 6.25, 23.466], [6.976, 7.944, 21.311], [8.43, 6.25, 23.468], [8.109, 6.276, 21.434], [8.439, 2.766, 23.468], [10.963, 9.75, 23.655], [6.937, 2.449, 19.405], [1.704, 0.683, 18.418], [1.93, 2.755, 25.046], [8.469, 8.003, 25.419], [1.795, 7.779, 21.611], [6.028, 8.01, 25.484], [6.443, 4.017, 15.336], [10.898, 1.118, 20.041], [10.884, 6.666, 15.974], [9.691, 4.311, 21.791], [4.592, 4.506, 23.953], [7.181, 2.758, 25.051], [5.709, 9.755, 23.662], [0.776, 9.689, 20.416], [9.606, 0.982, 21.747], [4.469, 0.814, 18.044], [9.52, 8.018, 21.855], [4.247, 4.511, 21.836], [1.705, 4.443, 21.61], [0.778, 8.004, 25.478], [5.31, 8.271, 20.101], [6.032, 1.006, 25.476], [9.844, 8.001, 23.951], [6.025, 4.506, 25.482], [8.273, 9.808, 21.196], [4.598, 1.008, 23.95], [3.217, 8.003, 25.421], [7.176, 6.255, 25.054], [5.714, 2.759, 23.661], [8.111, 2.83, 21.341], [5.706, 6.258, 23.667], [2.542, 9.668, 21.523], [3.187, 9.754, 23.465], [3.78, 9.733, 16.844], [10.815, 7.705, 20.19], [9.0, 0.441, 19.255], [1.929, 9.751, 25.046], [9.486, 2.895, 19.693], [8.439, 9.754, 23.466], [3.037, 2.862, 21.396], [0.775, 4.502, 25.48], [9.849, 1.002, 23.948], [7.179, 9.755, 25.048], [4.151, 9.951, 20.398], [9.538, 6.017, 20.004], [1.925, 6.25, 25.05], [8.901, 8.497, 19.478], [5.425, 1.086, 20.111], [4.75, 6.713, 17.59], [8.26, 1.924, 18.154], [1.578, 2.905, 19.628], [5.069, 10.503, 15.317], [7.718, 10.222, 14.227], [7.924, 2.789, 14.262], [5.986, 7.985, 13.566], [7.067, 0.99, 21.48], [1.867, 1.126, 21.511], [2.005, 4.472, 13.319], [2.074, 9.209, 15.956], [0.575, 8.388, 16.665], [5.047, 2.737, 14.734], [1.361, 5.938, 12.147], [10.88, 4.515, 20.146], [8.381, 1.105, 13.063], [7.443, 8.418, 16.25], [1.478, 5.127, 16.64], [7.882, 3.3, 16.672], [9.992, 1.384, 14.199], [2.936, 6.173, 17.247], [4.493, 6.38, 19.584], [6.354, 9.131, 14.98], [4.004, 8.512, 18.376], [7.854, 9.165, 18.055], [9.541, 2.722, 15.413], [6.493, 7.648, 18.385], [9.956, 1.928, 17.043], [1.585, 6.034, 19.865], [6.55, 1.058, 12.407], [9.53, 9.357, 16.992], [10.751, 4.097, 15.06], [2.917, 2.039, 18.1], [2.54, 3.526, 16.994], [1.063, 8.068, 18.348], [5.595, 5.236, 16.72], [2.425, 2.608, 13.742], [6.853, 5.5, 14.111], [6.65, 9.874, 19.597], [2.376, 5.271, 14.766], [3.71, 1.423, 14.421], [2.95, 1.185, 16.08]]}, "run_times": ["melt and quench of 2 cells with the learned potential PET-MAD, 64 runs (186 atoms): 2,757 to 5,511 s each on 4 vCPUs (AMD EPYC, Intel Xeon).", "r²SCAN relaxation, 128 runs (186 atoms): 140 to 1,916 s each on 16 vCPUs (AMD EPYC, Intel Xeon).", "HSE06 single point, 4 runs (186 atoms): 699 to 1,373 s each on 16 vCPUs (AMD EPYC, Intel Xeon)."]}